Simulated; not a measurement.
{"formula": "Cs2Zn3S4", "space_group": "Ibam", "property": "lattice thermal conductivity", "of": {"temperature_K": 600}, "method": {"name": "the phonons' Boltzmann equation with three-phonon, four-phonon and isotope scattering, and wave-like tunnelling between branches, on forces from r²SCAN+rVV10", "program": "The DFT code, phono3py 4.13 and FourPhonon 1.3, with our own scripts for the force constants", "known_error": "In our tests near 300 K, some in PBEsol, crystals that were too anharmonic for this method or had imaginary modes came out at 0.3 to 4 times the measured value."}, "notes": ["The crystal is taken as perfectly ordered, and any mixing of its elements on one kind of site, as in a solid solution, would usually lower the conductivity, and greatly if their masses differ widely.", "An element's sites are numbered in the order in which the structure lists them.", "Wavevectors q are in the reciprocal axes of the conventional cell.", "The remaining notes are on the crystal's structure and ground state.", "The gap in r²SCAN+rVV10 is typically 20 to 30% too narrow, by our tests."], "caution": "Some of these results are doubtful; see the notes after them.", "values": {"conductivity_W_per_m_K": null}, "structure": {"cell": {"a": 5.785, "b": 11.265, "c": 13.848}, "sites": [["Cs", "8j", 0.2337, 0.3796, 0], ["Zn", "4a", 0, 0, 0.25], ["Zn", "8g", 0, 0.2743, 0.25], ["S", "16k", 0.2213, 0.1329, 0.1561]], "relaxed_in": "r²SCAN+rVV10", "starting_structure": "a calculated one from the Materials Project"}, "ground_state": {"method": "r²SCAN+rVV10", "program": "dft", "energy_above_hull_meV_per_atom": 0, "magnetic_order": "none"}, "notes_on_the_results": {"notes": ["The conductivity isn't settled, since in displacements as large as thermal motion's at 600 K the cubic forces are 34.0% of the harmonic ones, and we trust force constants of the lattice at rest only up to 30%. Its phonons' widths are on average 6.0% of their frequencies. The fitted force constants give no imaginary phonon.", "The solution itself came to 0.96 W/(m K), as a mean over directions. That and the figures below may be far off, and count as no values. In our tests, crystals that were too anharmonic mostly came out at 0.4 to 0.9 times their measured conductivities, but CuI at 4 times. The force constants were fitted to the forces in 78 randomly displaced supercells, with Born charges found by perturbation theory with r²SCAN.", "By direction, the solution came to 1.11 W/(m K) along a, 1.03 along b and 0.74 along c.", "The heat capacity is 1.62 MJ/(m³ K). In displacements as large as classical thermal motion's, the cubic forces are 34% of the harmonic ones. The strongest bonds set that figure, which says little of a loosely held atom. Over all the modes, most of which carry little heat, the phonons' widths are on average 6.0% of their frequencies. Four-phonon collisions make 16% of the scattering of those that carry the heat.", "Half of the heat is carried by phonons below 34 cm⁻¹, and nine tenths below 114, in a spectrum that reaches 336 and whose widest gap runs from 162 to 188. Half is carried by free paths of over 13 nm, in modes that hold 0.85% of the heat capacity. Half is carried by phonons that are faster than 1.9 km/s, and half by those that live longer than 5.7 ps. These medians follow whichever modes still carry the heat, so more scattering can raise them.", "By frequency, in steps of 20 cm⁻¹ from zero, the shares of the heat are 20, 37, 17, 8, 6, 4, 3 and 3%, with 2% above 160. By branch, counted from the lowest at each wavevector, the first 6 carry 24, 19, 24, 3, 2 and 0%, and the other 48 together 28%.", "These are the 8 modes with the largest shares of the heat on this mesh of 450 wavevectors, each with its number of equivalent wavevectors, its frequency, speed and lifetime, and their joint share: branch 3 at q = (0, 0, 1/5), ×2, 16 cm⁻¹, 3.4 km/s, 52 ps, 4.5%; branch 3 at q = (0, 1/5, 0), ×2, 22 cm⁻¹, 3.6 km/s, 22 ps, 3.0%; branch 1 at q = (0, 1/5, 1/5), ×4, 14 cm⁻¹, 1.9 km/s, 48 ps, 2.8%; branch 3 at q = (1/9, 0, 0), ×2, 24 cm⁻¹, 3.6 km/s, 17 ps, 2.5%; branch 3 at q = (1/9, 1/5, 0), ×4, 34 cm⁻¹, 3.6 km/s, 10 ps, 2.3%; branch 3 at q = (1/9, 1/5, 1/5), ×8, 38 cm⁻¹, 3.5 km/s, 5.7 ps, 2.1%; branch 1 at q = (1/9, 0, 1/5), ×4, 16 cm⁻¹, 1.9 km/s, 30 ps, 2.0%; branch 2 at q = (1/9, 0, 0), ×2, 16 cm⁻¹, 2.4 km/s, 29 ps, 1.9%. The modes nearest Γ also stand for the longer waves that the mesh misses, so their shares, and those of the lowest frequencies, depend on the mesh. The four-phonon rates are sampled at random, so the lifetime and share of a mode that is scattered mostly that way can be far off.", "It would be 18% higher without four-phonon scattering, the same with one isotope of each element, and the same by relaxation times, which treat every collision as resisting the flow. Tunnelling between modes gives 20% of it, or 0.19 W/(m K), which is left out of the shares of the heat above. Our own correction for the longest sound waves, which phono3py's mesh samples poorly, gives 11% of the conductivity. In grains of 100 nm, whose walls scatter every phonon, it is 0.81 W/(m K), or 84% as much. That includes 0.20 W/(m K) of tunnelling, which was calculated again with the walls' scattering added to the modes' widths. Of the heat in those grains, tunnelling aside, half is carried below 40 cm⁻¹ and nine tenths below 130, and the lowest three branches carry 60%. With tunnelling, the conductivity within such a grain is 0.97 W/(m K) along a, 0.88 along b and 0.59 along c. Tunnelling isn't calculated again for the mean values without four-phonon scattering and with one isotope of each element, but is held at 0.19 W/(m K).", "By the fitted force constants, the lowest optical mode at Γ is 52 cm⁻¹, moving the atoms mostly along c, with 88% of its kinetic energy on Cs; and the lowest mode of the waves that double the cell, at q = (0, 1/2, 1/2), is 33 cm⁻¹, with 56% of its kinetic energy on Cs, 26% on Zn (18% on Zn2) and 18% on S. Under 40 cm⁻¹ the fit can be off by tens of cm⁻¹, and can hide a weak instability. A mode can be low because its atoms are heavy, so these shares needn't show which atom is held most loosely.", "At 600 K its phonons are strongly damped. Heat then also shifts their frequencies, which is left out, and can change the value by a third or more.", "A separate calculation of its harmonic spectrum, by frozen waves, found no imaginary mode at its own wavevectors."]}, "run_times": {"this_property": ["Drawing of randomly displaced supercells: 3 s on 4 vCPUs (AMD EPYC).", "r²SCAN+rVV10 single point, 82 runs: from 7 s (54 atoms, 2×2×2 k-mesh) to 34 s (90 atoms, 9 k-points) on 16 vCPUs (AMD EPYC), summing to 22 min.", "r²SCAN DFPT permittivity and Born charges with their ground state (18 atoms, 24 k-points, further k-points of its own for the field's response): 26 s on 16 vCPUs (AMD EPYC).", "phono3py and FourPhonon, phonon Boltzmann transport with three-phonon scattering and randomly sampled four-phonon processes, after a fit of force constants to given forces (18 atoms, 450 three-phonon q-points): 3.6 min on 16 vCPUs (AMD EPYC).", "Together these used 6.8 vCPU-hours."]}}